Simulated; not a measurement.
{"formula": "CsI", "space_group": "Pm-3m", "property": "the optical frequencies, with the atoms that move in each", "method": {"name": "lattice dynamics at Γ, starting from the crystal as relaxed in PBEsol", "program": "our DFT code", "run_in": "PBEsol", "as_run": ["Our DFT code calculated the vibrations at Γ by perturbation theory in PBEsol, for the relaxed crystal."], "in_general": "The harmonic frequencies at the zone centre of the primitive cell are calculated in the ground state's own method and magnetic order, for a metal or an insulator. They leave out the longitudinal shift, anharmonicity and the rest of the zone, so they can't show that a crystal is stable. Against 15 or more crystals' measurements, r²SCAN's and HSE06's highest frequency was typically 2 or 3% off, more if soft. Our DFT code gives the force constants, or VASP the forces on displaced atoms, from which our own scripts take them. The scripts impose the crystal's symmetry and the acoustic sum rule, and find the modes."}, "notes": ["Our DFT code calculated the vibrations at Γ by perturbation theory in PBEsol, for the relaxed crystal."], "values": {"lowest_optical_vibration_at_Γ_in_cm⁻¹": 58, "highest_vibration_at_Γ_without_the_longitudinal_shift_in_cm⁻¹": 58}, "structure": {"cell": {"a": 4.507}, "sites": [["Cs", "1a", 0, 0, 0], ["I", "1b", 0.5, 0.5, 0.5]], "relaxed_in": "PBEsol", "starting_structure": "a measured one from the Crystallography Open Database"}, "notes_on_the_results": {"notes": ["Optical vibrations at Γ in cm⁻¹: 58 (×3). Its kinetic energy is 51% I and 49% Cs. In a polar crystal these are the transverse frequencies.", "Each element's frequency in cm⁻¹, if one of its atoms moved in every primitive cell, all in step, with the other atoms held, as a root mean square over sites and directions: Cs 41 and I 42. The root mean square of all the frequencies at Γ, with the three acoustic ones as zero, is 41 cm⁻¹."]}, "run_times": {"this_calculation": ["Our DFT code, PBEsol DFPT Γ-point phonons with their ground state (2 atoms, 5×5×5 k-mesh): 6 s on 4 vCPUs (Intel Xeon)."]}}